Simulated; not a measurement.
{"formula": "RbKGeSe2S", "space_group": "C2/m", "property": "orbital make-up of the electronic states", "method": {"name": "r²SCAN+rVV10, with Löwdin's projections of the states", "program": "our DFT code", "known_error": "In our tests on 61 crystals, our DFT code and VASP agreed within 0.05 eV on a centre and 1 point on a share nine times in ten, but another choice of orbitals often changes a share by 10 to 60% of itself, and typically moves a centre by 0.1 eV, or by 0.3 for an early metal's d and 0.7 for a metal's p."}, "notes": ["Our DFT code projects the states on free atoms' orbitals, made orthogonal by Löwdin's method, and our own script averages over energy, so counts and shares are approximate.", "A shell's centre is the mean energy of the middle 80% of its filled states, over all its element's atoms, and its marks are the means around their 10% and 90% points. Its count includes its share of the bonds, so a formally empty shell has one too.", "Energies are from the valence-band top, and states are counted down to −17 eV. A shell may have gaps between its marks, so its centre is a mean and needn't be a level. Weight in a distant band can pull a mark far out, and the centre too.", "The shares of the highest filled and the lowest empty state are means over any states that are degenerate with them. Those within 0.3 eV can differ, since a flatter band nearby can outweigh that state.", "The rest of the states lies in shells that aren't named, such as most elements' outer s, or in no orbital, as between the atoms. Most metals' empty p shells aren't projected on, so their neighbours' counts and shares take in part of that weight.", "These states are calculated without spin–orbit coupling, which would split Rb 4p and Se 4p.", "The remaining notes are on the crystal's structure and ground state.", "The gap in r²SCAN+rVV10 is typically 20 to 30% too narrow, by our tests."], "values": {"filled_shells": {"Rb 4p": {"electrons_per_atom": 6.0, "centre_eV": -10.25, "lower_mark_eV": -10.3, "upper_mark_eV": -10.2}, "K 3p": {"electrons_per_atom": 6.0, "centre_eV": -13.04, "lower_mark_eV": -13.2, "upper_mark_eV": -12.7}, "Ge 4s": {"electrons_per_atom": 1.2, "centre_eV": -9.36, "lower_mark_eV": -14.0, "upper_mark_eV": -6.5}, "Ge 4p": {"electrons_per_atom": 2.3, "centre_eV": null, "lower_mark_eV": null, "upper_mark_eV": -2.3}, "Se 4p": {"electrons_per_atom": 4.7, "centre_eV": -1.56, "lower_mark_eV": -4.7, "upper_mark_eV": -0.3}, "S 3p": {"electrons_per_atom": 4.9, "centre_eV": -1.49, "lower_mark_eV": -4.2, "upper_mark_eV": -0.5}}, "shares_within_0.3_eV_of_the_valence_band_top_percent": {"Se 4p": 87, "S 3p": 11, "the rest": 2}, "shares_within_0.3_eV_of_the_conduction_band_bottom_percent": {"Se 4p": 36, "Ge 4s": 27, "Ge 4p": 12, "S 3p": 8, "the rest": 16}, "shares_of_the_highest_filled_state_percent": {"Se 4p": 98, "S 3p": 1, "the rest": 1}, "shares_of_the_lowest_empty_state_percent": {"Se 4p": 35, "Ge 4s": 27, "Ge 4p": 12, "S 3p": 6, "the rest": 20}}, "structure": {"cell": {"a": 13.356, "b": 6.96, "c": 9.724, "beta": 125.2}, "sites": [["Rb", "4i", 0.1971, 0, 0.8295], ["K", "4i", 0.4186, 0, 0.6267], ["Ge", "4i", 0.1274, 0, 0.1939], ["Se", "4g", 0, 0.2562, 0], ["Se", "4i", 0.118, 0, 0.4222], ["S", "4i", 0.3048, 0, 0.2357]], "relaxed_in": "r²SCAN+rVV10", "starting_structure": "a calculated one from the Open Quantum Materials Database"}, "ground_state": {"method": "r²SCAN+rVV10", "program": "our DFT code", "energy_above_hull_meV_per_atom": 2, "magnetic_order": "none"}, "notes_on_the_results": {"notes": ["Part of Ge 4p lies far down, among the s bands, which pull its lower mark down to −12.3 eV, and can pull its centre too, which comes out at −5.39 eV, so neither is given as a value.", "The highest energy at which Rb 4p holds most of the states is −10.09 eV, and the next band begins 2.75 eV above that. The highest energy at which K 3p holds most of the states is −12.94 eV, and the next band begins 0.25 eV above that."]}, "run_times": {"this_property": ["Our DFT code, r²SCAN+rVV10 single point with density of states (12 atoms, 5×5×5 k-mesh, 10×10×10 k-mesh for the density of states): 62 s on 16 vCPUs (Intel Xeon)."]}}